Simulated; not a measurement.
{"formula": "Fr2NpF6", "space_group": "P-3m1", "property": "Bader charges", "method": {"name": "r²SCAN+U (U = 1 eV on Np), with Bader's analysis of the density", "program": "our DFT code", "known_error": "In our tests on over 100 crystals, our DFT code's and VASP's mean charges of an element differed by 0.01 e in the median, and by about 0.3 e at most, in perchlorates, where our DFT code's match a calculation with all the electrons."}, "notes": ["A Bader charge is not an oxidation state: in a salt it's usually smaller, and in an alloy it also counts how the atoms share the space.", "Our own script averages the atoms' charges, and gives any maximum of the density on a bond between two like atoms of a non-metal or metalloid to those atoms.", "The values leave out spin–orbit coupling.", "The remaining notes are on the crystal's structure and ground state.", "Nearly all the compounds of Fr from which the hull is built are copies of like elements' compounds, so a missing competing phase is likelier than usual.", "The ground state's moments on neptunium are the spins alone, without the orbital moments that spin–orbit coupling brings. The real moments on neptunium, and their order, may be quite different, or they may vanish.", "With spin–orbit coupling a gap in r²SCAN+U is usually too narrow, so it needn't be nearer the real one than the gap without.", "r²SCAN+U can choose the wrong magnetic order, or give one to a crystal that really has none."], "caution": "The crystal's structure or ground state is in some doubt; see the notes after the results.", "values": {"mean_charges_e": {"Fr": 0.95, "Np": 2.75, "F": -0.78}, "mean_basin_volumes_Å3": {"Fr": 38.9, "Np": 16.7, "F": 17.3}}, "structure": {"cell": {"a": 6.726, "c": 5.055}, "sites": [["Fr", "2d", "1/3", "2/3", 0.2996], ["Np", "1a", 0, 0, 0], ["F", "6i", 0.1573, 0.8427, 0.7688]], "relaxed_in": "r²SCAN+U (U = 1 eV on Np)", "starting_structure": "a guess, made by putting other elements into another crystal's structure, with its cell estimated from like compounds, by learned potentials and a fit to DFT's volumes"}, "ground_state": {"method": "r²SCAN+U", "program": "our DFT code", "energy_above_hull_meV_per_atom": 0, "magnetic_order": "ferromagnetic", "kind_of_order_is_decided_in_this_method": false}, "notes_on_the_results": {"notes": ["The remaining notes are on the crystal's structure and ground state.", "The magnetic order is undecided, since the lowest states are too close to rank with confidence."]}, "run_times": {"this_property": ["Our DFT code, r²SCAN+U single point with Bader charges (9 atoms, 384 k-points, spin-polarised): 55 s on 4 vCPUs (Intel Xeon)."]}}